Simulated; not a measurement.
{"material": "amorphous SiO₂/largely crystalline HfO₂ with an oxide layer of 50% La and 50% Sr", "family": "dipole layers between amorphous silica and largely crystalline hafnia", "design": {"dopant": "La", "codopant": "Sr", "share": 50}, "added_cations_1e14_per_cm2": {"La": 3.63, "Sr": 3.63}, "method": "Learned potentials made this structure. NEP89 quenched the two films, and PET-MAD relaxed them, and then, with every mass set to 25 u, melted the middle of the stack at 5000 K, held it at 3200 K for 4.5 ps, cooled it to 1400 K in 9 ps and then to 100 K, and relaxed it. r²SCAN at 500 eV (PAW, Γ point, dipole correction) then relaxed it for up to 12 steps, towards 0.12 eV/Å. Atoms tagged 0 stayed where the potentials put them, and those tagged 2 moved as one body. The undoped stacks' and crystalline oxides' values were calculated beforehand in the DFT code, with the same PAW files. A threshold shift is the vacuum step of a blank, which is the same stack with a layer of HfO₂, less this stack's.", "check_against_measurements": "This method missed its check: for six elements, differences between mean shifts were 0.32 V off, where 0.25 was allowed and predicting no change gives 0.44. That supports a large change's direction, and not its size. The other quantities are unchecked. Measured with Sr alone, in other stacks: the most negative of five caps of unknown dose (Kirsch et al., Applied Physics Letters, 2008), whose shifts were 0.25 to 0.6 V in size (Sivasubramani et al., VLSI Symposium 2007).", "limits": "There is no silicon channel, gate metal or fixed charge, and the layer was put at the interface by hand. The potentials have no explicit long-range electrostatics. PET-MAD's energies favour large dipoles more than r²SCAN's do, so it probably exaggerates differences between layers. The slab's free faces can set its gap. The melt's height is fixed by an assumed volume for each oxide, which the added thickness mostly repeats.", "note": "This is one small glass. Its step scatters from glass to glass by 0.6 to 1.2 V, depending on the layer, so only the mean of many is a prediction. A state's shares are as the DFT code divides it among the atoms, and another division would give other shares.", "zero_of_the_shifts": "The blank only adds HfO₂ to HfO₂, which should shift nothing, yet its vacuum step lies 0.26 ± 0.05 V from that of the stack with no layer, for an unknown cause. So the zero of these shifts is unsure by about that much, and those from the blank were mostly more negative than the measured ones.", "threshold_shift_of_all_cells_V": {"mean": -0.976, "standard_error": 0.083, "cells": 127, "mean_from_the_stack_with_no_layer": -0.716}, "r2SCAN": {"vacuum_step_hafnia_less_silica_eV": 0.528, "slab_gap_eV": 2.797, "highest_filled_state_shares": {"O": 0.95, "Si": 0.0, "Hf": 0.05, "Sr": 0.0, "La": 0.0}, "lowest_empty_state_shares": {"O": 0.55, "Si": 0.4, "Hf": 0.0, "Sr": 0.04, "La": 0.01}, "threshold_shift_V": -2.173, "largest_force_left_eV_per_angstrom": 0.087, "dopants": {"La": {"effective_coordination_number": 4.26, "oxygen_bond_angstrom": 2.355, "share_of_its_oxygens_on_Si": 0.61, "share_of_its_oxygens_on_Hf": 0.39}, "Sr": {"effective_coordination_number": 5.3, "oxygen_bond_angstrom": 2.521, "share_of_its_oxygens_on_Si": 0.62, "share_of_its_oxygens_on_Hf": 0.38}}, "Si_O_Si_bridges": 40, "oxygens_on_one_Si": 15, "O_O_bonds": 0}, "structure_from_the_learned_potentials": {"cell_angstrom": [10.5, 10.5, 29.0], "elements": "O O O O O O Si Si Si O O O Si O Si Si Si Si O O O O O Si O O O Si O O Si O O O Si O O O Si O O Si O O O O O Si Si O Si O O O O O Si O O Si O Si O Si Si Si O O Si O O O O Hf Hf O Hf Hf O O Hf O O O Hf O O O O O O O Hf O Hf O O O O O Hf Hf O O O Hf Hf Hf O Hf O Hf O O O Hf O Hf O O O O O Hf O O O O O Hf O O Hf O Hf O O O Hf O O Hf Hf O O O O O Sr O La O O Sr O La O O La Sr La Sr", "tags": "110011000000110100011000011101011011011011000001000010111000010101010111122221121222212121222121212221222112111121121212212111122212111111112212111111111111111111", "positions_angstrom": [[2.758, 4.67, 12.787], [3.275, 5.21, 10.262], [2.245, 6.961, 5.813], [9.739, 0.756, 5.026], [0.295, 1.296, 10.675], [4.879, 0.06, 10.46], [4.377, 3.445, 6.594], [8.325, 4.834, 6.375], [2.793, 5.748, 6.741], [3.972, 4.904, 5.962], [1.731, 2.239, 8.664], [9.006, 8.667, 5.354], [4.825, 9.4, 16.521], [9.359, 6.982, 16.51], [6.05, 4.673, 8.602], [6.323, 9.128, 14.063], [5.438, 9.182, 6.43], [8.047, 7.608, 6.151], [8.058, 1.578, 6.797], [3.08, 0.554, 13.943], [3.902, 7.782, 10.459], [2.16, 9.079, 7.564], [0.265, 2.458, 6.603], [9.608, 6.411, 8.386], [4.755, 3.789, 8.155], [6.882, 3.808, 9.664], [8.16, 4.602, 11.698], [10.356, 10.219, 10.892], [3.973, 8.956, 5.755], [5.694, 5.442, 16.297], [6.451, 1.424, 6.675], [6.838, 0.152, 14.186], [1.969, 1.081, 16.522], [10.213, 9.863, 7.233], [9.691, 4.917, 11.11], [0.103, 3.795, 10.325], [1.187, 9.284, 5.156], [5.594, 6.082, 9.288], [2.313, 0.07, 15.273], [9.506, 5.06, 7.487], [9.383, 6.096, 9.966], [3.49, 4.145, 11.444], [5.422, 9.258, 8.074], [1.712, 4.614, 7.213], [3.032, 2.526, 6.481], [6.487, 8.022, 6.024], [5.645, 2.652, 5.963], [3.979, 6.493, 9.551], [9.346, 2.083, 5.937], [3.34, 6.514, 8.054], [2.411, 8.58, 6.028], [6.914, 4.845, 7.221], [7.532, 8.112, 13.645], [8.411, 7.38, 7.76], [0.654, 9.444, 9.684], [8.8, 9.859, 10.998], [1.174, 2.546, 10.196], [0.404, 7.352, 8.157], [8.251, 6.157, 5.438], [1.647, 2.975, 7.235], [6.047, 0.08, 5.871], [1.47, 5.565, 13.322], [5.942, 1.275, 8.208], [6.85, 3.585, 11.285], [10.173, 9.781, 5.612], [5.319, 0.06, 9.001], [8.738, 3.546, 5.453], [7.079, 2.182, 11.905], [0.667, 8.96, 8.177], [2.594, 2.809, 11.028], [0.623, 9.777, 12.232], [0.99, 9.736, 14.894], [0.847, 6.649, 18.153], [2.168, 4.36, 22.441], [9.165, 4.354, 22.447], [0.416, 0.219, 22.15], [0.421, 6.944, 23.543], [7.53, 7.692, 19.816], [5.62, 9.314, 20.366], [7.419, 5.469, 22.163], [9.151, 10.256, 18.224], [7.419, 0.22, 22.157], [5.67, 5.8, 23.974], [0.4, 2.94, 21.959], [3.917, 1.691, 23.542], [5.697, 6.768, 19.925], [2.166, 0.551, 23.96], [3.759, 3.941, 18.37], [5.664, 2.988, 23.927], [3.29, 9.378, 15.964], [2.176, 8.244, 23.906], [3.935, 8.193, 21.954], [0.412, 1.692, 23.542], [1.068, 5.078, 14.796], [3.926, 6.946, 23.542], [6.569, 3.469, 18.039], [9.171, 8.241, 23.92], [3.813, 6.516, 18.212], [2.172, 5.804, 23.966], [2.159, 2.99, 23.909], [5.671, 9.605, 22.438], [0.539, 8.001, 19.801], [9.167, 0.546, 23.967], [3.92, 0.22, 22.148], [5.676, 8.242, 23.917], [7.218, 2.886, 19.795], [5.866, 0.098, 18.821], [5.67, 4.355, 22.45], [2.272, 9.393, 20.1], [3.94, 2.6, 19.867], [0.029, 1.351, 18.623], [5.549, 5.243, 18.255], [5.662, 0.545, 23.965], [0.648, 4.135, 18.219], [2.059, 1.679, 20.063], [7.415, 1.692, 23.549], [4.658, 8.918, 18.062], [9.166, 9.605, 22.44], [0.542, 9.297, 18.161], [9.174, 5.798, 23.971], [3.925, 2.941, 21.961], [9.372, 6.753, 19.821], [3.923, 5.468, 22.158], [1.944, 0.344, 18.563], [3.912, 0.914, 18.645], [5.62, 4.128, 20.322], [7.472, 6.157, 18.272], [9.158, 2.989, 23.925], [7.413, 2.938, 21.964], [2.169, 9.61, 22.434], [9.292, 9.303, 20.258], [0.417, 5.466, 22.157], [4.045, 7.906, 19.8], [5.732, 8.486, 15.491], [0.428, 2.922, 19.835], [2.117, 4.113, 20.391], [7.722, 1.176, 18.719], [5.702, 1.576, 20.23], [2.296, 5.381, 18.827], [7.424, 9.078, 18.393], [0.415, 8.191, 21.957], [7.423, 6.946, 23.549], [9.466, 5.635, 17.96], [7.425, 8.19, 21.959], [8.937, 0.037, 16.345], [9.52, 2.058, 14.531], [0.143, 5.445, 12.308], [5.613, 0.298, 16.724], [7.403, 2.027, 16.152], [5.125, 3.883, 11.673], [7.466, 6.342, 15.517], [1.939, 7.108, 13.412], [5.208, 9.074, 12.874], [6.998, 8.248, 11.193], [9.088, 3.788, 20.15], [9.364, 10.427, 14.0], [8.93, 4.262, 16.555], [2.265, 6.838, 20.254], [0.374, 3.091, 15.854], [5.114, 1.191, 12.722], [2.789, 8.907, 12.344], [1.133, 7.579, 15.905]]}, "structure_after_r2SCAN": {"cell_angstrom": [10.5, 10.5, 29.0], "elements": "O O O O O O Si Si Si O O O Si O Si Si Si Si O O O O O Si O O O Si O O Si O O O Si O O O Si O O Si O O O O O Si Si O Si O O O O O Si O O Si O Si O Si Si Si O O Si O O O O Hf Hf O Hf Hf O O Hf O O O Hf O O O O O O O Hf O Hf O O O O O Hf Hf O O O Hf Hf Hf O Hf O Hf O O O Hf O Hf O O O O O Hf O O O O O Hf O O Hf O Hf O O O Hf O O Hf Hf O O O O O Sr O La O O Sr O La O O La Sr La Sr", "tags": "110011000000110100011000011101011011011011000001000010111000010101010111122221121222212121222121212221222112111121121212212111122212111111112212111111111111111111", "positions_angstrom": [[2.914, 4.563, 12.736], [3.326, 5.131, 10.209], [2.245, 6.961, 5.813], [9.739, 0.756, 5.026], [0.402, 1.265, 10.762], [5.177, -0.02, 10.55], [4.377, 3.445, 6.594], [8.325, 4.834, 6.375], [2.793, 5.748, 6.741], [3.972, 4.904, 5.962], [1.731, 2.239, 8.664], [9.006, 8.667, 5.354], [5.455, 8.761, 16.626], [9.991, 6.354, 16.676], [6.05, 4.673, 8.602], [6.9, 8.574, 14.124], [5.438, 9.182, 6.43], [8.047, 7.608, 6.151], [8.058, 1.578, 6.797], [3.783, 0.168, 14.156], [3.829, 7.729, 10.476], [2.16, 9.079, 7.564], [0.265, 2.458, 6.603], [9.608, 6.411, 8.386], [4.755, 3.789, 8.155], [6.956, 3.808, 9.601], [8.208, 4.616, 11.64], [10.662, 10.167, 11.041], [3.973, 8.956, 5.755], [6.357, 4.732, 16.389], [6.451, 1.424, 6.675], [7.432, -0.408, 14.295], [2.552, 0.528, 16.686], [10.213, 9.863, 7.233], [9.766, 4.841, 11.096], [0.135, 3.739, 10.266], [1.187, 9.284, 5.156], [5.602, 6.08, 9.277], [2.982, -0.408, 15.434], [9.506, 5.06, 7.487], [9.453, 6.091, 9.982], [3.606, 4.061, 11.378], [5.422, 9.258, 8.074], [1.712, 4.614, 7.213], [3.032, 2.526, 6.481], [6.487, 8.022, 6.024], [5.645, 2.652, 5.963], [3.982, 6.466, 9.554], [9.346, 2.083, 5.937], [3.34, 6.514, 8.054], [2.411, 8.58, 6.028], [6.914, 4.845, 7.221], [8.147, 7.589, 13.732], [8.411, 7.38, 7.76], [0.623, 9.453, 9.658], [9.193, 9.668, 11.449], [1.239, 2.507, 10.21], [0.404, 7.352, 8.157], [8.251, 6.157, 5.438], [1.647, 2.975, 7.235], [6.047, 0.08, 5.871], [1.585, 5.343, 13.318], [5.942, 1.275, 8.208], [6.901, 3.567, 11.222], [10.173, 9.781, 5.612], [5.438, 0.022, 9.055], [8.738, 3.546, 5.453], [7.232, 2.175, 11.812], [0.667, 8.96, 8.177], [2.674, 2.755, 10.978], [1.203, 9.743, 12.185], [1.74, 9.233, 14.861], [1.528, 5.904, 18.221], [2.862, 3.569, 22.524], [9.859, 3.563, 22.53], [1.11, -0.572, 22.232], [1.115, 6.152, 23.625], [8.19, 6.936, 19.908], [6.319, 8.52, 20.441], [8.113, 4.678, 22.245], [9.827, 9.495, 18.33], [8.113, -0.571, 22.239], [6.364, 5.009, 24.056], [1.094, 2.149, 22.041], [4.611, 0.9, 23.625], [6.365, 5.992, 20.005], [2.86, -0.24, 24.042], [4.459, 3.187, 18.453], [6.359, 2.197, 24.009], [3.908, 8.862, 16.111], [2.87, 7.452, 23.988], [4.629, 7.402, 22.037], [1.106, 0.901, 23.624], [1.28, 4.7, 14.748], [4.62, 6.154, 23.624], [7.28, 2.733, 18.142], [9.866, 7.45, 24.002], [4.482, 5.767, 18.296], [2.866, 5.013, 24.048], [2.854, 2.199, 23.991], [6.366, 8.814, 22.52], [1.222, 7.236, 19.89], [9.862, -0.246, 24.05], [4.615, -0.571, 22.23], [6.37, 7.451, 24.0], [7.912, 2.122, 19.894], [6.556, -0.656, 18.935], [6.365, 3.564, 22.533], [2.947, 8.629, 20.189], [4.63, 1.846, 19.954], [0.676, 0.553, 18.82], [6.227, 4.489, 18.354], [6.357, -0.246, 24.048], [1.315, 3.376, 18.272], [2.749, 0.936, 20.167], [8.109, 0.9, 23.632], [5.328, 8.165, 18.123], [9.861, 8.814, 22.523], [1.239, 8.547, 18.225], [9.868, 5.007, 24.054], [4.619, 2.15, 22.044], [10.05, 5.998, 19.909], [4.617, 4.676, 22.24], [2.618, -0.39, 18.697], [4.585, 0.152, 18.745], [6.308, 3.354, 20.406], [8.138, 5.43, 18.35], [9.853, 2.198, 24.008], [8.107, 2.147, 22.047], [2.864, 8.818, 22.517], [9.984, 8.53, 20.329], [1.112, 4.675, 22.239], [4.721, 7.133, 19.882], [6.27, 7.872, 15.501], [1.109, 2.174, 19.918], [2.806, 3.355, 20.459], [8.411, 0.418, 18.819], [6.388, 0.812, 20.319], [2.973, 4.621, 18.898], [8.098, 8.323, 18.483], [1.109, 7.4, 22.039], [8.118, 6.154, 23.631], [10.136, 4.931, 18.054], [8.119, 7.399, 22.042], [9.603, -0.733, 16.44], [10.093, 1.405, 14.65], [0.228, 5.289, 12.313], [6.309, -0.395, 16.853], [8.076, 1.341, 16.294], [5.247, 3.898, 11.577], [8.08, 5.768, 15.674], [1.998, 6.885, 13.462], [5.821, 8.57, 12.895], [7.678, 7.797, 11.333], [9.776, 3.035, 20.242], [9.986, 9.752, 14.137], [9.592, 3.602, 16.619], [2.937, 6.067, 20.334], [0.984, 2.578, 15.812], [5.799, 0.707, 12.878], [3.183, 8.644, 12.595], [1.702, 7.072, 16.077]]}, "run_times": ["melt and quench of 2 cells with the learned potential PET-MAD, 64 runs (162 atoms): 2,197 to 5,242 s each on 4 vCPUs (AMD EPYC, Intel Xeon).", "r²SCAN relaxation, 128 runs (162 atoms): 117 to 1,333 s each on 16 vCPUs (AMD EPYC, Intel Xeon).", "HSE06 single point, 4 runs (162 atoms): 443 to 691 s each on 16 vCPUs (AMD EPYC)."]}